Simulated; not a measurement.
{"formula": "YAg5S4", "space_group": "Immm", "property": "effective masses", "method": {"name": "r²SCAN without spin–orbit coupling or phonons, as the bare bands' conductivity masses, averaged over each edge's carriers at 300 K", "program": "The DFT code and BoltzTraP2 26.3.1"}, "notes": ["A carrier's mass is the harmonic mean over directions.", "The distance to the next band is the least at one k-point, among the states within 0.1 eV of the edge.", "Coordinates of k are in the reciprocal axes of the conventional cell.", "The remaining notes are on the crystal's structure and ground state.", "r²SCAN puts Cu's and Ag's filled d levels too high, so such a compound's gap is typically 0.6 to 1.1 eV too narrow, and can close."], "caution": "Some of these results are doubtful; see the notes after them.", "structure": {"cell": {"a": 4.021, "b": 7.359, "c": 14.221}, "sites": [["Ag", "2a", 0, 0, 0], ["Ag", "8l", 0, 0.2612, 0.3214], ["Y", "2d", 0.5, 0, 0.5], ["S", "4h", 0, 0.2583, 0.5], ["S", "4j", 0.5, 0, 0.3062]], "relaxed_in": "r²SCAN", "starting_structure": "a calculated one from the Alexandria database"}, "values": {"electron_mass_mₑ": 0.19, "electron_masses_by_direction_mₑ": {"along c": 0.16, "along a": 0.18, "along b": 0.27}, "electron_density_of_states_mass_mₑ": 0.19, "effective_density_of_conduction_states_at_300_K_per_cm3": 2e+18, "conduction_bottom_at": "Γ", "distance_to_the_next_conduction_band_eV": 1.45, "hole_mass_mₑ": 0.83, "hole_masses_by_direction_mₑ": {"along b": 0.42, "along c": 1.4, "along a": 2.0}, "hole_density_of_states_mass_mₑ": 1.1, "effective_density_of_valence_states_at_300_K_per_cm3": 3.1e+19, "valence_top_at": "zone-boundary point k = (0, 0, 1)", "distance_to_the_next_valence_band_eV": 0.09}, "ground_state": {"method": "r²SCAN", "program": "dft", "energy_above_hull_meV_per_atom": 63, "magnetic_order": "none"}, "notes_on_the_results": {"notes": ["The gap of these bands, 0.57 eV, is well under HSE06's with spin–orbit coupling, 1.09, so a light band's mass is probably too light."], "on_the_method": {"known_error": "These bands' gap is far from HSE06's, which our tests don't cover, and a light band's mass can then be off by a factor of two or more."}}, "run_times": {"this_property": ["r²SCAN single point with band energies (10 atoms, 135 k-points, bands at 51 k-points): 15 s on 4 vCPUs (AMD EPYC).", "r²SCAN single point with band energies, 5 runs (10 atoms, 135 k-points): from 8 s (bands at 158 k-points) to 14 s (bands at 224 k-points) on 16 vCPUs (AMD EPYC), summing to 57 s.", "BoltzTraP2, band interpolation and Boltzmann transport (10 atoms, 3 bands, 657 irreducible k-points): 23 s on 4 vCPUs (AMD EPYC).", "Together these used 18 vCPU-minutes."]}}